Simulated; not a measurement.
{"formula": "Rb2Ti4O9", "space_group": "C2/m", "property": "effective masses", "method": {"name": "r²SCAN without spin–orbit coupling or phonons, as the bare bands' conductivity masses, averaged over each edge's carriers at 300 K", "program": "The DFT code and BoltzTraP2 26.3.1", "known_error": "We have no test on bands as narrow as its holes', whose masses depend strongly on the functional, and whose real carriers often hop as small polarons, while in our tests the electrons' masses of 12 semiconductors were 8% off HSE06's."}, "notes": ["A carrier's mass is the harmonic mean over directions.", "The distance to the next band is the least at one k-point, among the states within 0.1 eV of the edge.", "Values are capped at 50 mₑ. A heavier mass is only rough, and the interpolation's noise can make it far too light.", "Coordinates of k are in the reciprocal axes of the conventional cell.", "The remaining notes are on the crystal's structure and ground state.", "In a wide-gap oxide of Ti, V, Nb, Ta, Mo or W, the gap in r²SCAN is typically 0 to 15% below the measured edge of absorption, by our tests."], "values": {"electron_mass_mₑ": 2.9, "electron_masses_by_direction_mₑ": {"along b": 0.97, "along c": "over 50", "normal to the bc plane": "over 50"}, "electron_density_of_states_mass_mₑ": 5.7, "effective_density_of_conduction_states_at_300_K_per_cm3": 3.4e+20, "conduction_bottom_at": "zone-boundary point k = (1, 0, 0)", "distance_to_the_next_conduction_band_eV": 0.05, "hole_mass_mₑ": 9.8, "hole_masses_by_direction_mₑ": {"along c": 6.3, "along b": 7.0, "normal to the bc plane": "over 50"}, "hole_density_of_states_mass_mₑ": 11, "effective_density_of_valence_states_at_300_K_per_cm3": 8.9e+20, "valence_top_at": "near k = (0.98, 0.43, −0.01)", "distance_to_the_next_valence_band_eV": 0.0}, "structure": {"cell": {"a": 19.095, "b": 3.794, "c": 12.07, "beta": 106.6}, "sites": [["Rb", "4i", 0.0205, 0, 0.331], ["Rb", "4i", 0.0839, 0, 0.0825], ["Ti", "4i", 0.2537, 0, 0.8342], ["Ti", "4i", 0.2952, 0, 0.6035], ["Ti", "4i", 0.3347, 0, 0.3756], ["Ti", "4i", 0.373, 0, 0.1394], ["O", "4i", 0.1544, 0, 0.8565], ["O", "4i", 0.1942, 0, 0.6414], ["O", "4i", 0.2305, 0, 0.4217], ["O", "4i", 0.2668, 0, 0.2001], ["O", "4i", 0.3145, 0, 0.9735], ["O", "4i", 0.3348, 0, 0.7565], ["O", "4i", 0.3727, 0, 0.5374], ["O", "4i", 0.4094, 0, 0.3172], ["O", "4i", 0.459, 0, 0.1215]], "relaxed_in": "r²SCAN", "starting_structure": "a calculated one from the Materials Cloud three-dimensional crystals database, as copied in the data set Massive Atomic Diversity"}, "ground_state": {"method": "r²SCAN", "program": "dft", "energy_above_hull_meV_per_atom": 0, "magnetic_order": "none"}, "notes_on_the_results": {"notes": ["Electrons, whose edge lies at the zone-boundary point k = (1, 0, 0): 0.97 mₑ along b, 110 along c and 5700 normal to the bc plane, with a harmonic mean of 2.89. Their density-of-states mass, with all bands and valleys, is 5.72 mₑ. At the edge's own wavevector, the next band lies 0.14 eV higher. Among the states within 0.1 eV of the edge, that vertical distance falls to about 0.05 eV.", "Holes, whose edge lies at a point near k = (0.98, 0.43, −0.01): 6.33 mₑ along c, 6.97 along b and 210 normal to the bc plane, with a harmonic mean of 9.79. Their density-of-states mass, with all bands and valleys, is 10.8 mₑ. At the edge's own wavevector, the next band lies 0.03 eV lower. Among the states within 0.1 eV of the edge, that vertical distance falls to zero."]}, "run_times": {"this_property": ["r²SCAN single point with band energies, 5 runs (30 atoms, 24 k-points): from 14 s (bands at 43 k-points) to 47 s (bands at 320 k-points) on 16 vCPUs (AMD EPYC), summing to 3.1 min.", "r²SCAN single point with band energies (30 atoms, 24 k-points, bands at 1 k-point): 14 s on 4 vCPUs (AMD EPYC).", "BoltzTraP2, band interpolation and Boltzmann transport (30 atoms, 14 bands, 548 irreducible k-points): 6 s on 4 vCPUs (AMD EPYC).", "Together these used 50 vCPU-minutes."]}}